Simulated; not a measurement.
{"material": "amorphous Si₅₀B₄₅Li₅ oxide", "nominal_atomic_percent": {"B": 16.67, "Li": 1.85, "O": 62.96, "Si": 18.52}, "how_its_cells_were_made": "The learned potential PET-MAD-S 1.6 cooled 6 melts of about 98 atoms (starting temperature 4300 to 4500 K) at 120 K/ps, with its pressure corrected to DFT's, to 45% of their starting temperature, and then to 300 K in a few ps. VASP, in r²SCAN+rVV10 without spin, then relaxed each glass's atoms and volume at 0 K. Springs kept the hot anions from pairing. So fast a quench leaves more disorder than a real glass has, and the composition may really crystallise or unmix.", "cell": "Number 1 of 6. One cell's values scatter about the glass's.", "atoms_in_the_cell": {"B": 16, "Li": 2, "O": 61, "Si": 18}, "structure": {"method": "A learned potential's quench, last relaxed in r²SCAN+rVV10 by our DFT code.", "cubic_cell_side_angstrom": 11.289, "positions_angstrom": {"B": [[1.14, 1.51, 0.08], [4.52, 1.0, 10.58], [10.51, 1.5, 9.67], [9.1, 8.19, 10.24], [4.35, 5.27, 0.67], [5.67, 4.67, 5.23], [10.76, 3.05, 5.1], [6.44, 6.11, 7.01], [4.56, 1.18, 8.11], [10.15, 3.55, 2.71], [3.43, 10.06, 10.31], [7.37, 5.58, 3.57], [5.03, 9.84, 7.59], [8.11, 6.99, 5.38], [1.39, 4.35, 4.25], [10.57, 2.46, 7.52]], "Li": [[4.31, 8.67, 5.56], [9.0, 7.64, 1.91]], "O": [[0.55, 3.89, 5.22], [1.55, 0.36, 0.67], [5.11, 9.76, 4.0], [10.3, 2.36, 6.18], [1.55, 8.04, 8.63], [3.46, 4.29, 0.37], [1.43, 2.72, 0.64], [0.63, 9.92, 2.35], [8.4, 8.28, 5.63], [5.29, 3.39, 4.97], [8.09, 8.2, 9.25], [10.2, 4.31, 10.53], [1.37, 5.67, 3.84], [7.8, 3.68, 0.14], [5.83, 9.62, 6.35], [1.19, 5.36, 1.15], [3.5, 8.78, 10.8], [10.12, 10.24, 5.72], [9.63, 9.11, 3.41], [11.02, 6.09, 8.73], [2.6, 10.37, 9.28], [10.14, 2.84, 3.89], [10.47, 4.88, 2.71], [5.72, 0.08, 2.12], [6.15, 5.4, 4.17], [4.68, 11.22, 7.65], [1.61, 0.92, 3.26], [5.19, 8.77, 1.57], [4.74, 2.23, 7.24], [6.44, 2.69, 2.19], [4.28, 1.56, 9.38], [3.31, 1.69, 5.1], [8.91, 7.97, 0.22], [1.44, 4.49, 9.95], [5.64, 4.94, 0.91], [10.39, 8.44, 9.68], [7.67, 6.18, 6.37], [5.11, 1.8, 0.21], [9.84, 2.9, 1.56], [5.71, 9.36, 8.73], [0.48, 1.4, 10.17], [11.03, 3.62, 8.07], [10.83, 8.06, 7.04], [8.25, 6.51, 4.08], [3.95, 6.57, 0.75], [7.66, 10.5, 4.56], [9.45, 1.81, 10.48], [5.88, 7.58, 10.59], [3.93, 1.93, 2.54], [3.73, 9.04, 7.31], [7.73, 4.97, 2.42], [10.32, 1.38, 8.32], [5.52, 5.25, 6.46], [11.26, 7.38, 2.43], [5.77, 0.83, 5.16], [3.21, 10.34, 2.31], [2.21, 3.52, 3.56], [1.29, 10.02, 6.94], [0.64, 8.7, 4.7], [4.2, 11.01, 10.94], [6.12, 6.82, 8.1]], "Si": [[2.31, 9.35, 8.05], [8.93, 9.58, 4.83], [4.79, 10.07, 2.42], [0.46, 5.84, 2.49], [11.24, 7.67, 8.57], [1.76, 11.04, 2.15], [4.66, 7.94, 0.27], [6.86, 4.04, 1.39], [11.24, 4.62, 9.31], [4.79, 2.02, 5.66], [5.31, 1.61, 1.79], [1.86, 4.23, 0.2], [9.33, 3.19, 0.04], [6.51, 8.02, 9.16], [6.12, 10.55, 5.07], [2.75, 2.01, 3.62], [0.09, 9.28, 6.14], [11.23, 8.79, 3.24]]}}, "density": {"method": "The volume that VASP's r²SCAN+rVV10 gave after the learned potential's quench.", "known_error": "It was 4% from the measured density (root mean square) in 45 oxide glasses and dense films.", "caution": "Some of these results are doubtful; see the notes after them.", "g_per_cm3": 1.93, "notes_on_the_results": {"caution": ["In this cell, 8.7% of the volume lies over 2.2 Å from any atom, where another cell of this glass has 3%. Such holes can put the density, the conductivity and the dielectric constants far under a dense film's."]}}, "thermal_conductivity": {"method": "Calculated by the harmonic theory of Allen and Feldman, in r²SCAN+rVV10 without spin, by our plane-wave PAW DFT code. That relaxed the cell's atoms again at its volume, to 0.003 eV/Å, and found its force constants by perturbation theory, at 500 eV and Γ. They were interpolated to 4×4×4 wavevectors, with the long-ranged forces of the Born charges. A mode's diffusivity sums its couplings to the others by the heat flux, and we gave that sum's delta function a Gaussian's standard deviation of 1.8 meV, which is four spacings of the lower half of the modes. The modes have Bose–Einstein statistics, and the structure is frozen at every temperature. Anharmonicity, the long free paths of sound waves, any electrons' heat and a film's interfaces are left out.", "known_error": "It usually reads low, and it failed its check on films. For about 55 bulk oxide glasses at room temperature, it gave a median 0.8 of the measured value, and 0.65 to 1.1 for eight in ten. About a quarter of those were measured as diffusivities, which we multiplied by our own heat capacities. For 19 oxide and nitride films the median was 0.8 too, but that range was 0.5 to 1.6, and it predicted the changes between one laboratory's films no better than assuming none. In–Zn and In–Ga–Zn oxides read 0.45 to 0.75, and no oxide of Hf or Zr could be checked. Other temperatures are nearly unchecked, and the cold values can be much lower still, as Si₃N₄'s was at 100 K.", "at_300_k_w_per_m_k": 0.7, "along_x_y_and_z_at_300_k_w_per_m_k": [0.619, 0.595, 0.884], "by_temperature_w_per_m_k": {"100 K": 0.35, "150 K": 0.477, "200 K": 0.571, "250 K": 0.643, "300 K": 0.7, "400 K": 0.783, "500 K": 0.84, "600 K": 0.88}}, "dielectric_response": {"method": "Perturbation theory in r²SCAN+rVV10 by our DFT code, on a shifted 2×2×2 mesh, with the ions' part from the harmonic modes at Γ. One soft mode can dominate that part in a cell.", "known_error": "These weren't themselves checked against measurements. In 356 oxide cells both constants were a median 2% above those of a method in VASP, whose static constant erred by about 25% against measured oxides. That one was 1.6 to 1.8 times too high for five of nine films with much La or Zr, and only 0.4 to 0.6 of the four highest measured constants, those of Nb₂O₅, SrTa₂O₆, LaLuO₃ and a bismuth borate.", "electronic_dielectric_constant": 2.06, "static_dielectric_constant": 3.68, "mean_born_charges_e": {"B": 2.22, "Li": 1.06, "O": -1.56, "Si": 3.19}}, "run_times": ["r²SCAN+rVV10 relaxation, perturbation theory with a field and Allen–Feldman sums in our DFT code (97 atoms): 376 s on 16 vCPUs (AMD EPYC)."]}